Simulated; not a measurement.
{"formula": "Hf4ZrN4", "space_group": "I4/m", "property": "optical response and colour of a metal", "method": {"name": "r²SCAN", "program": "dft", "known_error": "In our tests on 21 metals, its reflectance near 633 nm missed the measured one by 4 percentage points in the median, but by 19 to 28 in copper, TiN and AuAl₂, and in an earlier test by 38 in VN."}, "notes": ["The spectrum is that of independent particles, without local fields or spin–orbit coupling. The free electrons' damping isn't calculated, but taken as 0.1 eV. The transitions between bands are smeared by 0.1 eV, and their lifetimes, which would smooth peaks and dips, are left out.", "A reflectance is a flat surface's at normal incidence, and the colour is that of its mirror reflection in daylight. They and ε are means over polarisations. The film is free-standing and has that mean ε, and the sunlight is AM1.5G. The sphere is far smaller than the wavelength, and a value for a range is a mean over photon energy.", "The lowest plasmon is taken as the first energy at which ε₁ rises through zero with an ε₂ under 2, or under 5 if that zero is sharp. The strongest peak of energy loss can lie far higher. Over 8 eV ε₁ often grazes zero, so the plasmon can be many eV wide, and another zero could have counted. Its energy hasn't been tested against measurement."], "values": {"unscreened_plasma_energy_of_free_electrons_eV": 4.55, "least_unscreened_plasma_energy_over_polarisations_eV": 4.09, "polarisation_of_plasmon_and_onset": "across c", "lowest_plasmon_eV": 18.89, "interband_onset_eV": null, "reflectance_percent": {"450 nm": 55, "550 nm": 63, "633 nm": 63, "650 nm": 62}, "permittivity_at_633_nm": {"ε1": -3.4, "ε2": 21}, "interband_ε2": {"0.5 eV": 52, "0.75 eV": 50, "1 eV": 41, "1.25 eV": 29, "1.5 eV": 23, "2 eV": 21, "3 eV": 8.7, "5 eV": 4.5}, "plasmonic_quality_−ε1/ε2_at_633_nm": 0.16, "colour_CIELAB": {"L*": 83, "a*": -3, "b*": 6, "C*": 7}, "sunlight_absorbed_by_an_opaque_piece_percent": 37, "daylight_through_a_10_nm_film_percent": 24, "width_of_hyperbolic_range_eV": 0.0, "absorption_of_a_small_sphere_in_water_um2_per_um3": {"400 to 700 nm": 21, "700 to 1350 nm": 4.7}, "mean_interband_ε2_from_800_to_2500_nm": 39}, "structure": {"cell": {"a": 7.207, "c": 4.5}, "sites": [["Hf", "8h", 0.1923, 0.3934, 0], ["Zr", "2a", 0, 0, 0], ["N", "8h", 0.1008, 0.6932, 0]], "relaxed_in": "r²SCAN", "starting_structure": "a calculated one from the Alexandria database"}, "ground_state": {"method": "r²SCAN", "program": "dft", "energy_above_hull_meV_per_atom": 46, "magnetic_order": "none"}, "notes_on_the_results": {"notes": ["The free electrons' plasma energy is 4.55 eV (4.8 across c and 4.1 along c). The plasmon is given for light polarised across c, where the crystal conducts best. That polarisation's ε₁ first rises through zero at 3.93 eV, but with an ε₂ of 5.6 that is too damped to count as a plasmon. The lowest zero that is sharp, or has little loss, is the plasmon at 18.89 eV.", "For light polarised across c, the ε₂ of the transitions between bands is already over 1 at 0.3 eV, the lowest energy that is looked at, so no onset is given. A clear window, in which it stays under 1 just above the plasmon, is looked for only where the plasmon lies under 5 eV.", "At 633 nm, by axis, ε is −11 + 17i across c and 11 + 30i along c. Depending on the polarisation, it reflects 66% across c and 56% along c, a contrast of 10 points.", "Between 0.5 and 5 eV, a small sphere of it in water absorbs with its most prominent peak at 4.96 eV, where its cross-section for each volume is 58 μm² per μm³ and ε is 0.68 + 4.7i for the polarisation that absorbs most. The sphere's plasmon needs ε₁ near −3.5 and a small ε₂.", "From 1.15 eV to 2.15 eV, ε₁ is negative for one polarisation and positive for another, and that is the widest of several such stretches. But to count as hyperbolic it has to be larger in size than ε₂ in both, and no such range is 0.05 eV wide. Within that stretch it comes nearest at 1.76 eV, where ε is −13 + 20i across c and 13 + 17i along c."]}, "run_times": {"this_property": ["r²SCAN single point with independent-particle optics (9 atoms, 500 k-points, 63 empty bands): 47 min on 4 vCPUs (Intel Xeon Platinum 8375C)."]}}